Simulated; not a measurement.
{"material": "amorphous Nb₃₅Al₇Te₅₈ oxide", "nominal_atomic_percent": {"Al": 2.23, "Nb": 11.15, "O": 68.15, "Te": 18.47}, "how_its_cells_were_made": "The learned potential PET-MAD-S 1.6 cooled 6 melts of about 102 atoms (starting temperature 3200 to 3600 K) at 70 to 78 K/ps, with its pressure corrected to DFT's, to 45% of their starting temperature, and then to 300 K in a few ps. VASP, in r²SCAN+rVV10 without spin, then relaxed each glass's atoms and volume at 0 K. Springs kept the hot anions from pairing. So fast a quench leaves more disorder than a real glass has, and the composition may really crystallise or unmix.", "cell": "Number 6 of 6. One cell's values scatter about the glass's.", "atoms_in_the_cell": {"Al": 3, "Nb": 11, "O": 68, "Te": 18}, "structure": {"method": "A learned potential's quench, last relaxed in r²SCAN+rVV10 by our DFT code.", "cubic_cell_side_angstrom": 11.421, "positions_angstrom": {"Al": [[8.87, 1.97, 8.51], [8.78, 10.66, 2.53], [2.9, 9.31, 5.72]], "Nb": [[11.07, 9.58, 6.58], [2.33, 6.4, 3.8], [0.26, 6.42, 1.02], [10.51, 4.78, 9.48], [9.07, 1.84, 0.12], [7.72, 9.29, 11.37], [10.52, 11.12, 9.68], [8.86, 4.22, 6.04], [5.2, 4.53, 5.29], [1.55, 0.86, 11.4], [4.59, 10.19, 0.48]], "O": [[9.77, 3.1, 1.39], [5.27, 10.95, 2.19], [3.14, 1.76, 3.56], [2.91, 10.74, 4.68], [5.6, 6.57, 5.23], [9.96, 10.98, 5.79], [8.13, 9.24, 1.75], [0.9, 11.27, 6.62], [8.72, 0.52, 1.34], [5.99, 5.58, 0.81], [10.31, 10.11, 3.09], [4.51, 5.0, 7.13], [7.01, 8.76, 7.77], [10.48, 5.47, 2.42], [3.36, 7.94, 4.63], [10.37, 0.89, 8.19], [1.19, 8.8, 5.94], [3.46, 8.9, 1.09], [5.32, 0.45, 4.78], [6.46, 10.61, 11.14], [8.97, 3.63, 3.96], [10.92, 1.14, 11.12], [5.82, 8.4, 0.74], [8.71, 0.76, 9.92], [7.3, 6.78, 2.99], [4.23, 9.65, 9.94], [3.16, 9.52, 7.48], [1.01, 10.97, 10.06], [9.83, 8.35, 5.88], [8.74, 6.08, 5.23], [10.77, 9.59, 8.42], [5.9, 4.3, 3.37], [3.43, 4.98, 4.5], [7.42, 8.61, 4.82], [1.69, 6.87, 11.02], [5.13, 9.24, 5.72], [6.99, 4.23, 5.92], [2.21, 2.18, 10.2], [1.61, 2.31, 1.39], [7.11, 2.45, 8.65], [10.51, 7.59, 0.58], [4.66, 2.8, 5.51], [4.66, 5.52, 9.74], [1.01, 6.26, 4.94], [10.93, 4.14, 5.54], [9.38, 9.9, 10.66], [2.64, 6.55, 8.37], [8.94, 2.5, 6.8], [1.35, 7.27, 2.35], [1.76, 4.73, 2.53], [9.33, 5.07, 7.65], [3.36, 0.21, 0.21], [0.3, 0.83, 4.05], [6.78, 6.0, 8.24], [7.44, 7.83, 10.19], [8.96, 5.82, 10.0], [1.61, 2.54, 6.11], [5.5, 11.09, 7.7], [4.24, 6.66, 2.55], [11.37, 6.56, 8.8], [0.96, 11.15, 1.52], [9.51, 3.14, 9.77], [11.38, 4.88, 11.1], [3.15, 4.38, 0.26], [4.81, 2.83, 10.02], [0.33, 3.88, 8.21], [7.27, 2.67, 0.05], [7.63, 11.34, 3.69]], "Te": [[1.41, 7.61, 9.32], [8.3, 7.04, 8.64], [6.73, 10.03, 6.5], [4.8, 6.54, 8.16], [6.13, 0.89, 3.15], [2.98, 3.37, 2.08], [7.17, 5.07, 2.22], [11.1, 1.14, 5.99], [0.71, 10.56, 3.26], [3.48, 1.12, 5.29], [5.41, 8.02, 4.12], [6.59, 3.65, 9.95], [3.18, 3.88, 9.88], [10.6, 3.69, 3.02], [1.12, 4.33, 6.51], [3.83, 10.86, 8.57], [8.97, 7.6, 4.27], [4.5, 7.0, 0.73]]}}, "density": {"method": "The volume that VASP's r²SCAN+rVV10 gave after the learned potential's quench.", "known_error": "It was 4% from the measured density (root mean square) in 45 oxide glasses and dense films.", "g_per_cm3": 5.0}, "thermal_conductivity": {"method": "Calculated by the harmonic theory of Allen and Feldman, in r²SCAN+rVV10 without spin, by our plane-wave PAW DFT code. That relaxed the cell's atoms again at its volume, to 0.003 eV/Å, and found its force constants by perturbation theory, at 500 eV and Γ. They were interpolated to 4×4×4 wavevectors, with the long-ranged forces of the Born charges. A mode's diffusivity sums its couplings to the others by the heat flux, and we gave that sum's delta function a Gaussian's standard deviation of 1 meV, which is four spacings of the lower half of the modes. The modes have Bose–Einstein statistics, and the structure is frozen at every temperature. Anharmonicity, the long free paths of sound waves, any electrons' heat and a film's interfaces are left out.", "known_error": "It usually reads low, and it failed its check on films. For about 55 bulk oxide glasses at room temperature, it gave a median 0.8 of the measured value, and 0.65 to 1.1 for eight in ten. About a quarter of those were measured as diffusivities, which we multiplied by our own heat capacities. For 19 oxide and nitride films the median was 0.8 too, but that range was 0.5 to 1.6, and it predicted the changes between one laboratory's films no better than assuming none. In–Zn and In–Ga–Zn oxides read 0.45 to 0.75, and no oxide of Hf or Zr could be checked. Other temperatures are nearly unchecked, and the cold values can be much lower still, as Si₃N₄'s was at 100 K.", "at_300_k_w_per_m_k": 0.585, "along_x_y_and_z_at_300_k_w_per_m_k": [0.638, 0.507, 0.61], "by_temperature_w_per_m_k": {"100 K": 0.318, "150 K": 0.42, "200 K": 0.492, "250 K": 0.546, "300 K": 0.585, "400 K": 0.636, "500 K": 0.666, "600 K": 0.684}}, "dielectric_response": {"method": "Perturbation theory in r²SCAN+rVV10 by our DFT code, on a shifted 2×2×2 mesh, with the ions' part from the harmonic modes at Γ. One soft mode can dominate that part in a cell.", "known_error": "These weren't themselves checked against measurements. In 356 oxide cells both constants were a median 2% above those of a method in VASP, whose static constant erred by about 25% against measured oxides. That one was 1.6 to 1.8 times too high for five of nine films with much La or Zr, and only 0.4 to 0.6 of the four highest measured constants, those of Nb₂O₅, SrTa₂O₆, LaLuO₃ and a bismuth borate.", "electronic_dielectric_constant": 4.41, "static_dielectric_constant": 21.8, "mean_born_charges_e": {"Al": 3.31, "Nb": 6.41, "O": -2.3, "Te": 4.22}}, "run_times": ["r²SCAN+rVV10 relaxation, perturbation theory with a field and Allen–Feldman sums in our DFT code (100 atoms): 638 s on 16 vCPUs (AMD EPYC)."]}